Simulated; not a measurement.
{"formula": "La4SnBiSe2", "space_group": "P2/m", "property": "Bader charges", "method": {"name": "r²SCAN+rVV10, with Bader's analysis of the density", "program": "our DFT code", "known_error": "In our tests on over 100 crystals, our DFT code's and VASP's mean charges of an element differed by 0.01 e in the median, and by about 0.3 e at most, in perchlorates, where our DFT code's match a calculation with all the electrons."}, "notes": ["A Bader charge is not an oxidation state: in a salt it's usually smaller, and in an alloy it also counts how the atoms share the space.", "Our own script averages the atoms' charges, and gives any maximum of the density on a bond between two like atoms of a non-metal or metalloid to those atoms.", "Electrons between the atoms, as in an electride, count as an atom's unless the density has a maximum there.", "The values leave out spin–orbit coupling."], "structure": {"cell": {"a": 7.708, "b": 4.519, "c": 7.834, "beta": 109.71}, "sites": [["La", "2m", 0.26, 0, 0.758], ["La", "2n", 0.2574, 0.5, 0.2485], ["Sn", "1a", 0, 0, 0], ["Bi", "1f", 0, 0.5, 0.5], ["Se", "1e", 0.5, 0.5, 0], ["Se", "1g", 0.5, 0, 0.5]], "relaxed_in": "r²SCAN+rVV10", "starting_structure": "a calculated one from the Alexandria database"}, "values": {"mean_charges_e": {"La": 1.55, "Sn": -1.77, "Bi": -1.58, "Se": -1.44}, "mean_basin_volumes_Å3": {"La": 24.5, "Sn": 43.6, "Bi": 44.4, "Se": 35.4}}, "ground_state": {"method": "r²SCAN+rVV10", "program": "our DFT code", "energy_above_hull_meV_per_atom": 24, "magnetic_order": "none"}, "run_times": {"this_property": ["Our DFT code, r²SCAN+rVV10 single point with Bader charges (8 atoms, 336 k-points): 22 s on 16 vCPUs (AMD EPYC)."]}}